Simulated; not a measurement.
{"formula": "K2CeScS4", "space_group": "P2/m", "property": "magnetic ground state among collinear orders", "method": {"name": "r²SCAN+rVV10", "program": "dft", "known_error": "On compounds of Ce, Yb and the actinides in our tests, it told rightly whether a magnet has a net moment or is an antiferromagnet in 29 of 41, and gave moments to 30 of 43 that have no magnetic order. Its competing phases and elements may have used any of our builds. Put on one zero, their energies agreed within 0.13 meV per atom in nine of ten, but about one magnetic run in fifty ended in another state."}, "notes": ["The moments are spins alone, and a site's is that within a sphere whose radius is about 0.4 of its atom's shortest bond.", "r²SCAN leaves the 4f electron of trivalent Ce at the Fermi level, which can make an insulator a metal. A partly filled 4f shell has several states in r²SCAN, and a calculation can end in one that is up to 0.1 eV per atom above the lowest.", "Beside the open 4f shell of trivalent Ce, Eu or Yb, the gap in r²SCAN+rVV10 usually opens at the 4f levels, and was 4 to 8 times too narrow in our tests on five oxides.", "The moment on Ce is the spin alone, without the orbital moment, which opposes the spin and is usually larger."], "caution": "Some of these results are doubtful; see the notes after them.", "values": {"magnetic_order": "ferromagnetic", "kind_of_order_is_decided_in_this_method": false, "net_moment_μB_per_formula_unit": 1.0, "magnetisation_T": 0.057, "site_moments_μB": {"Ce": 0.98}, "list_of_orders": [{"order": "parallel spins", "energy_meV_per_magnetic_atom": 0}, {"order": "spins opposed in half of the Ce–Ce pairs at 4.03 Å, none at 6.96 Å and none at 7.60 Å", "energy_meV_per_magnetic_atom": 0.1}, {"order": "spins opposed in all of the Ce–Ce pairs at 4.03 Å, none at 6.96 Å and all at 7.60 Å", "energy_meV_per_magnetic_atom": 0.1}, {"order": "spins opposed in none of the Ce–Ce pairs at 4.03 Å, all at 6.96 Å and none at 7.60 Å", "energy_meV_per_magnetic_atom": 0.2}]}, "structure": {"cell": {"a": 6.97, "b": 4.017, "c": 7.605, "beta": 107.61}, "sites": [["K", "1a", 0, 0, 0], ["K", "1e", 0.5, 0.5, 0], ["Ce", "1f", 0, 0.5, 0.5], ["Sc", "1g", 0.5, 0, 0.5], ["S", "2m", 0.2567, 0, 0.7055], ["S", "2n", 0.2856, 0.5, 0.3027]], "relaxed_in": "r²SCAN+rVV10", "starting_structure": "a calculated one from the Alexandria database"}, "ground_state": {"method": "r²SCAN+rVV10", "program": "dft", "energy_above_hull_meV_per_atom": 35}, "notes_on_the_results": {"notes": ["By their coarse meshes of k-points, the list's energies can be several meV off.", "The lowest orders that were compared lie within 1 meV per magnetic atom of each other, so in this method the crystal would order only below about 10 K, if at all, unless other pairs of spins couple more strongly.", "The magnetic order is undecided, since the lowest states are too close to rank with confidence. One of them has opposed spins and no net moment, and the values are for another.", "This is the lowest state found from ten collinear starts. The list's distances and energies, per Ce, are from rougher runs with fewer k-points, on the structure relaxed from parallel spins. With the two compared states relaxed and with the full k-points, the best other state of short period (spins opposed in all of the pairs at 4.03 Å, none at 6.96 Å and all at 7.60 Å) lies 0.3 meV per Ce higher. An order that turns over less often, as with two layers up and two down, or unevenly, as with one spin in four, lies closer to parallel spins, at +0.2 meV per Ce with the full k-points, but isn't counted as the best other state. The gap depends on the order: in r²SCAN+rVV10 and on the same k-points, another state, with opposed spins and no net moment, has a gap that is 0.05 eV wider. The list leaves out further states, from +0.2 up."]}}